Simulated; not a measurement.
{"material": "amorphous SiO₂/largely crystalline HfO₂ with an oxide layer of 75% Zr and 25% B", "family": "dipole layers between amorphous silica and largely crystalline hafnia", "design": {"dopant": "B", "codopant": "Zr", "share": 75}, "added_cations_1e14_per_cm2": {"B": 1.81, "Zr": 5.44}, "method": "Learned potentials made this structure. NEP89 quenched the two films, and PET-MAD relaxed them, and then, with every mass set to 25 u, melted the middle of the stack at 5000 K, held it at 3200 K for 4.5 ps, cooled it to 1400 K in 9 ps and then to 100 K, and relaxed it. r²SCAN at 500 eV (PAW, Γ point, dipole correction) then relaxed it for up to 12 steps, towards 0.12 eV/Å. Atoms tagged 0 stayed where the potentials put them, and those tagged 2 moved as one body. The undoped stacks' and crystalline oxides' values were calculated beforehand in the DFT code, with the same PAW files. A threshold shift is the vacuum step of a blank, which is the same stack with a layer of HfO₂, less this stack's.", "check_against_measurements": "This method missed its check: for six elements, differences between mean shifts were 0.32 V off, where 0.25 was allowed and predicting no change gives 0.44. That supports a large change's direction, and not its size. The other quantities are unchecked. No measured shift was compared for B. No measured shift was compared for Zr.", "limits": "There is no silicon channel, gate metal or fixed charge, and the layer was put at the interface by hand. The potentials have no explicit long-range electrostatics. PET-MAD's energies favour large dipoles more than r²SCAN's do, so it probably exaggerates differences between layers. The slab's free faces can set its gap. The melt's height is fixed by an assumed volume for each oxide, which the added thickness mostly repeats.", "note": "This is one small glass. Its step scatters from glass to glass by 0.6 to 1.2 V, depending on the layer, so only the mean of many is a prediction. A state's shares are as the DFT code divides it among the atoms, and another division would give other shares.", "zero_of_the_shifts": "The blank only adds HfO₂ to HfO₂, which should shift nothing, yet its vacuum step lies 0.26 ± 0.05 V from that of the stack with no layer, for an unknown cause. So the zero of these shifts is unsure by about that much, and those from the blank were mostly more negative than the measured ones. This layer's mean shift is negative from the blank and positive from the stack with no layer, so the calculation doesn't show which way it moves a threshold.", "threshold_shift_of_all_cells_V": {"mean": -0.106, "standard_error": 0.074, "cells": 128, "mean_from_the_stack_with_no_layer": 0.158}, "r2SCAN": {"vacuum_step_hafnia_less_silica_eV": -2.666, "slab_gap_eV": 3.778, "highest_filled_state_shares": {"O": 0.95, "Si": 0.02, "Hf": 0.0, "Zr": 0.02, "B": 0.0}, "lowest_empty_state_shares": {"O": 0.39, "Si": 0.0, "Hf": 0.61, "Zr": 0.0, "B": 0.0}, "threshold_shift_V": 1.437, "largest_force_left_eV_per_angstrom": 0.067, "dopants": {"B": {"effective_coordination_number": 2.45, "oxygen_bond_angstrom": 1.313, "share_of_its_oxygens_on_Si": 0.2, "share_of_its_oxygens_on_Hf": 0.2}, "Zr": {"effective_coordination_number": 4.8, "oxygen_bond_angstrom": 2.058, "share_of_its_oxygens_on_Si": 0.14, "share_of_its_oxygens_on_Hf": 0.48}}, "Si_O_Si_bridges": 46, "oxygens_on_one_Si": 4, "O_O_bonds": 0}, "structure_from_the_learned_potentials": {"cell_angstrom": [10.5, 10.5, 29.0], "elements": "O Si O O Si Si O O O O O Si O Si O Si O O Si O O O O Si Si O Si O Si O Si O O O Si Si O O Si O O O Si O Si O Si Si Si O O O Si Si O O O Si O O O O O O O Si O O O O O O O O O Hf Hf O O O O O O O O Hf O O O O O O O Hf O O O O O O Hf Hf O O O O Hf O Hf Hf O O O Hf Hf O O O O Hf O O O Hf O Hf O O O Hf Hf Hf O Hf O Hf O Hf Hf Hf Hf O O Hf Zr O B O O Zr B O O O O O O O Zr O Zr Zr O O Zr O O", "tags": "10000011001001100010110110111100101010111001000100110000111000100000101021221112222212211222121221111221111112211112122111212222222222111122111111111111111111111111111", "positions_angstrom": [[8.438, 9.344, 9.599], [5.124, 1.172, 6.226], [5.323, 3.706, 8.564], [8.865, 1.651, 5.929], [7.66, 2.62, 6.448], [10.136, 1.412, 6.899], [9.964, 1.044, 10.132], [3.416, 0.31, 10.74], [8.237, 4.099, 6.195], [4.528, 6.225, 8.57], [10.06, 9.193, 11.749], [8.641, 9.618, 8.056], [7.549, 8.554, 5.204], [2.724, 1.091, 12.056], [2.979, 2.674, 11.842], [0.167, 6.698, 8.59], [8.772, 8.165, 7.354], [3.753, 8.69, 9.031], [2.808, 9.962, 9.45], [9.89, 0.076, 7.777], [9.052, 3.541, 10.367], [5.838, 1.196, 13.056], [0.75, 8.021, 7.794], [9.684, 7.628, 11.497], [0.308, 10.388, 10.936], [2.434, 0.303, 8.089], [7.294, 8.755, 10.596], [8.052, 7.627, 11.485], [2.247, 3.797, 10.946], [3.318, 4.441, 9.957], [5.025, 7.752, 8.614], [9.002, 6.321, 5.385], [6.165, 1.831, 10.316], [10.246, 2.674, 7.927], [8.561, 3.505, 11.964], [6.013, 2.256, 8.761], [9.889, 3.974, 12.838], [3.163, 4.462, 7.166], [10.156, 2.588, 9.608], [1.634, 4.967, 11.88], [6.807, 10.046, 11.4], [3.552, 1.296, 5.846], [1.809, 5.321, 6.864], [1.137, 0.756, 11.996], [9.44, 5.14, 6.414], [1.423, 5.681, 8.417], [2.34, 0.419, 6.48], [0.456, 5.206, 12.961], [8.935, 7.883, 5.745], [7.305, 10.165, 7.331], [1.335, 9.55, 9.991], [4.69, 3.906, 14.288], [4.047, 4.688, 8.558], [1.264, 8.144, 6.244], [5.156, 1.198, 7.864], [0.493, 4.634, 6.144], [6.148, 8.011, 9.745], [6.73, 1.147, 11.711], [7.338, 4.421, 12.526], [9.471, 5.82, 7.891], [0.996, 1.225, 6.074], [10.416, 8.448, 5.341], [10.215, 6.634, 12.661], [2.024, 6.709, 5.998], [6.22, 2.295, 5.736], [6.49, 9.203, 6.283], [7.465, 2.416, 8.052], [5.609, 8.139, 7.138], [10.276, 7.06, 10.093], [2.268, 9.375, 5.957], [1.113, 3.091, 10.056], [5.518, 10.246, 5.548], [4.452, 5.099, 23.746], [0.274, 5.084, 20.038], [6.936, 10.347, 21.978], [8.411, 3.348, 23.365], [9.324, 6.796, 19.642], [8.344, 1.406, 19.269], [5.429, 1.715, 16.039], [1.686, 3.344, 21.98], [4.454, 8.596, 23.743], [6.933, 3.349, 21.983], [9.658, 3.356, 21.778], [4.454, 1.598, 23.743], [7.905, 9.915, 14.12], [5.821, 5.099, 22.273], [4.411, 10.35, 21.786], [5.932, 10.44, 18.274], [7.877, 6.73, 18.072], [1.686, 6.844, 21.982], [2.012, 1.592, 23.793], [9.706, 1.6, 23.732], [3.175, 8.854, 19.562], [0.573, 5.095, 22.265], [0.364, 8.522, 20.092], [7.266, 8.599, 23.794], [2.011, 5.092, 23.795], [0.284, 1.668, 20.113], [5.66, 8.567, 20.114], [5.595, 1.642, 20.22], [1.523, 1.793, 18.377], [0.576, 8.594, 22.262], [4.408, 6.85, 21.787], [5.278, 5.136, 19.91], [8.316, 8.591, 19.893], [3.172, 1.319, 19.464], [6.886, 1.712, 17.692], [5.273, 7.15, 17.899], [6.99, 8.596, 18.171], [0.576, 1.594, 22.262], [7.267, 1.597, 23.793], [8.239, 5.668, 15.061], [0.133, 3.313, 18.024], [9.57, 10.234, 19.541], [4.263, 3.143, 19.748], [2.012, 8.596, 23.793], [2.707, 8.939, 16.749], [6.935, 6.847, 21.983], [1.689, 10.345, 21.976], [1.277, 5.078, 18.178], [0.189, 6.845, 18.022], [5.879, 4.872, 16.321], [9.705, 5.1, 23.739], [9.275, 3.295, 19.58], [9.706, 8.596, 23.734], [8.412, 6.846, 23.366], [4.406, 3.353, 21.788], [9.659, 6.849, 21.777], [7.264, 5.097, 23.796], [3.157, 3.344, 23.372], [8.412, 10.346, 23.363], [5.823, 1.597, 22.271], [9.662, 10.348, 21.777], [3.158, 10.344, 23.369], [8.77, 9.602, 17.7], [6.682, 5.098, 18.219], [2.614, 6.516, 18.75], [4.29, 7.052, 19.651], [3.158, 6.844, 23.372], [5.824, 8.598, 22.271], [4.559, 10.371, 19.722], [7.842, 1.014, 16.128], [8.184, 5.047, 19.893], [1.6, 8.416, 18.343], [6.332, 5.095, 14.195], [6.535, 8.792, 16.218], [8.843, 6.75, 15.27], [3.047, 0.743, 13.595], [9.471, 7.815, 15.492], [2.488, 0.064, 15.391], [2.195, 5.588, 15.282], [8.114, 1.932, 12.123], [1.129, 5.308, 14.441], [2.552, 3.672, 18.917], [7.878, 3.509, 17.954], [0.522, 10.408, 15.263], [5.604, 6.873, 14.236], [5.306, 3.206, 18.08], [6.201, 0.205, 14.759], [0.78, 10.376, 18.272], [4.295, 3.392, 16.074], [9.131, 9.902, 15.62], [2.619, 1.72, 16.598], [2.37, 4.68, 16.375], [4.678, 7.796, 15.751], [4.429, 9.592, 14.929], [3.024, 6.631, 15.228]]}, "structure_after_r2SCAN": {"cell_angstrom": [10.5, 10.5, 29.0], "elements": "O Si O O Si Si O O O O O Si O Si O Si O O Si O O O O Si Si O Si O Si O Si O O O Si Si O O Si O O O Si O Si O Si Si Si O O O Si Si O O O Si O O O O O O O Si O O O O O O O O O Hf Hf O O O O O O O O Hf O O O O O O O Hf O O O O O O Hf Hf O O O O Hf O Hf Hf O O O Hf Hf O O O O Hf O O O Hf O Hf O O O Hf Hf Hf O Hf O Hf O Hf Hf Hf Hf O O Hf Zr O B O O Zr B O O O O O O O Zr O Zr Zr O O Zr O O", "tags": "10000011001001100010110110111100101010111001000100110000111000100000101021221112222212211222121221111221111112211112122111212222222222111122111111111111111111111111111", "positions_angstrom": [[8.451, 9.34, 9.603], [5.124, 1.172, 6.226], [5.323, 3.706, 8.564], [8.865, 1.651, 5.929], [7.66, 2.62, 6.448], [10.136, 1.412, 6.899], [10.033, 1.002, 10.13], [3.45, 0.336, 10.678], [8.237, 4.099, 6.195], [4.528, 6.225, 8.57], [10.112, 9.146, 11.764], [8.641, 9.618, 8.056], [7.549, 8.554, 5.204], [2.774, 1.09, 11.992], [2.983, 2.68, 11.832], [0.167, 6.698, 8.59], [8.772, 8.165, 7.354], [3.753, 8.69, 9.031], [2.821, 9.957, 9.427], [9.89, 0.076, 7.777], [9.1, 3.49, 10.276], [5.908, 1.16, 13.001], [0.75, 8.021, 7.794], [9.689, 7.596, 11.492], [0.355, 10.344, 10.943], [2.434, 0.303, 8.089], [7.301, 8.714, 10.565], [8.062, 7.607, 11.472], [2.261, 3.782, 10.91], [3.343, 4.458, 9.968], [5.025, 7.752, 8.614], [9.002, 6.321, 5.385], [6.165, 1.82, 10.302], [10.246, 2.674, 7.927], [8.582, 3.395, 11.832], [6.013, 2.256, 8.761], [9.858, 3.874, 12.754], [3.163, 4.462, 7.166], [10.219, 2.534, 9.576], [1.591, 4.94, 11.813], [6.751, 9.992, 11.346], [3.552, 1.296, 5.846], [1.809, 5.321, 6.864], [1.196, 0.709, 12.006], [9.44, 5.14, 6.414], [1.423, 5.681, 8.417], [2.34, 0.419, 6.48], [0.401, 5.113, 12.881], [8.935, 7.883, 5.745], [7.305, 10.165, 7.331], [1.376, 9.507, 10.003], [4.642, 3.673, 14.012], [4.047, 4.688, 8.558], [1.264, 8.144, 6.244], [5.156, 1.198, 7.864], [0.493, 4.634, 6.144], [6.162, 7.958, 9.733], [6.76, 1.094, 11.641], [7.313, 4.283, 12.282], [9.471, 5.82, 7.891], [0.996, 1.225, 6.074], [10.416, 8.448, 5.341], [10.178, 6.556, 12.637], [2.024, 6.709, 5.998], [6.22, 2.295, 5.736], [6.49, 9.203, 6.283], [7.465, 2.416, 8.052], [5.609, 8.139, 7.138], [10.282, 7.044, 10.094], [2.268, 9.375, 5.957], [1.182, 3.023, 10.004], [5.518, 10.246, 5.548], [4.482, 4.77, 23.414], [0.304, 4.767, 19.721], [6.966, 10.019, 21.646], [8.441, 3.019, 23.033], [9.365, 6.476, 19.31], [8.377, 1.087, 18.978], [5.433, 1.375, 15.81], [1.716, 3.016, 21.647], [4.484, 8.268, 23.41], [6.963, 3.02, 21.65], [9.688, 3.028, 21.446], [4.484, 1.269, 23.411], [7.962, 9.661, 13.864], [5.851, 4.77, 21.94], [4.441, 10.021, 21.453], [5.965, 10.106, 17.976], [7.925, 6.416, 17.748], [1.716, 6.516, 21.649], [2.042, 1.264, 23.461], [9.736, 1.271, 23.399], [3.207, 8.518, 19.262], [0.603, 4.766, 21.932], [0.404, 8.195, 19.765], [7.296, 8.27, 23.462], [2.041, 4.764, 23.462], [0.311, 1.342, 19.799], [5.694, 8.239, 19.794], [5.63, 1.317, 19.886], [1.554, 1.482, 18.083], [0.606, 8.265, 21.93], [4.438, 6.521, 21.455], [5.322, 4.813, 19.611], [8.354, 8.268, 19.58], [3.211, 0.994, 19.143], [6.882, 1.406, 17.426], [5.327, 6.8, 17.598], [7.026, 8.273, 17.862], [0.606, 1.265, 21.929], [7.297, 1.268, 23.46], [8.198, 5.481, 14.802], [0.159, 2.993, 17.704], [9.604, 9.915, 19.214], [4.285, 2.82, 19.429], [2.042, 8.267, 23.461], [2.829, 8.665, 16.506], [6.965, 6.519, 21.651], [1.719, 10.016, 21.644], [1.31, 4.752, 17.869], [0.233, 6.519, 17.696], [5.915, 4.542, 16.016], [9.734, 4.771, 23.406], [9.301, 2.973, 19.251], [9.736, 8.268, 23.402], [8.442, 6.517, 23.034], [4.436, 3.024, 21.456], [9.689, 6.52, 21.445], [7.294, 4.769, 23.464], [3.187, 3.015, 23.04], [8.442, 10.017, 23.031], [5.853, 1.268, 21.939], [9.692, 10.02, 21.445], [3.188, 10.015, 23.037], [8.798, 9.297, 17.399], [6.711, 4.792, 17.9], [2.649, 6.191, 18.435], [4.325, 6.721, 19.328], [3.188, 6.515, 23.04], [5.854, 8.269, 21.939], [4.583, 10.039, 19.396], [7.868, 0.728, 15.877], [8.22, 4.734, 19.573], [1.646, 8.092, 18.032], [6.287, 4.866, 13.928], [6.523, 8.51, 15.93], [8.82, 6.546, 15.028], [3.195, 0.718, 13.497], [9.482, 7.59, 15.262], [2.563, -0.199, 15.138], [2.209, 5.313, 15.088], [8.181, 1.818, 12.017], [1.047, 5.115, 14.372], [2.548, 3.357, 18.676], [7.9, 3.186, 17.655], [0.611, 10.128, 14.98], [5.554, 6.627, 13.952], [5.322, 2.92, 17.776], [6.234, -0.092, 14.517], [0.815, 10.056, 17.956], [4.306, 3.061, 15.77], [9.203, 9.675, 15.34], [2.654, 1.444, 16.352], [2.448, 4.345, 16.112], [4.668, 7.54, 15.474], [4.441, 9.301, 14.582], [3.027, 6.356, 15.024]]}, "run_times": ["melt and quench of 2 cells with the learned potential PET-MAD, 64 runs (167 atoms): 2,121 to 6,222 s each on 4 vCPUs (AMD EPYC, Intel Xeon).", "r²SCAN relaxation, 128 runs (167 atoms): 126 to 1,137 s each on 16 vCPUs (AMD EPYC, Intel Xeon).", "HSE06 single point, 4 runs (167 atoms): 639 to 1,405 s each on 16 vCPUs (AMD EPYC, Intel Xeon)."]}